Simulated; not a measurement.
{"formula": "FePtAu2", "space_group": "P4mm", "property": "relaxed structure and formation energy", "method": {"name": "r²SCAN", "program": "our DFT code", "known_error": "On magnetic metals in our tests, it missed measured formation enthalpies by 0.08 eV per atom and volumes by 2% on average. Its competing phases and elements may have used any of our builds. Put on one zero, their energies agreed within 0.13 meV per atom in nine of ten, but about one magnetic run in fifty ended in another state."}, "notes": ["A learned potential took the relaxation's first steps, and DFT finished it. No distortion of lower symmetry was looked for, except any that an order of spins or orbitals brings, so the crystal may be unstable against one.", "The values with spin–orbit coupling rest on a further run, with no atom moved and the spins started along c. All the others leave it out.", "The hull is built from a list of measured and predicted phases of these elements, in the same method. Most of those were relaxed by a learned potential and then loosely by DFT, which in a few left the potential's cell as it was.", "In our tests the cohesive energies of 22 transition metals missed by 0.4 eV per atom on average, and a compound carries its elements' errors in proportion.", "The states at the Fermi level are averaged over about 0.1 eV.", "A label such as Au1 counts that element's sites, in the structure's order.", "The formation energy is relative to ferromagnetic bcc Fe, fcc Pt and fcc Au.", "Our list of phases has no other structure of this formula, so none was compared.", "r²SCAN puts the magnetic metals Cr, Fe and Co too low in energy beside many of their compounds, so one that has been made can seem unstable, most of all where that element is among its competing phases. In our tests, the formation energies of CoSb, Co₂P, Zr₂Co, HfCo₂, FeGe, FeSi and Cr₃Si lay about 0.1 to 0.2 eV per atom above measured ones, but those of Pt's alloys with Cr or Fe (CrPt₃, FePt, FePt₃ and Fe₃Pt) lay about as far below.", "r²SCAN can give a metal moments that are too large, or that the real one lacks, and can choose the wrong order."], "values": {"formation_energy_eV_per_atom": -0.084, "energy_above_hull_meV_per_atom": 87, "cohesive_energy_eV_per_atom": 4.38, "band_gap_eV": 0.0, "states_at_fermi_level_per_eV_per_atom": 0.53, "unenhanced_sommerfeld_coefficient_mJ_per_K2_per_mol_of_atoms": 1.25, "density_g_per_cm3": 16.99, "volume_Å3_per_atom": 15.75, "magnetic_order": "ferromagnetic", "kind_of_order_is_decided_in_this_method": true, "net_moment_μB_per_formula_unit": 3.56, "formation_energy_with_spin_orbit_eV_per_atom": -0.081, "band_gap_with_spin_orbit_eV": 0.0, "states_at_fermi_level_with_spin_orbit_per_eV_per_atom": 0.54, "dimensions_of_bonding": 3, "is_polar": true, "nearest_neighbours_Å": {"Fe–Pt": 2.62, "Fe–Au": 2.75, "Au–Au": 2.82}, "neighbours": {"Fe": "4 Pt at 2.62 Å, 4 Au at 2.75 Å and 4 Fe at 2.82 Å [cuboctahedron]", "Pt": "4 Fe at 2.62 Å, 4 Pt at 2.82 Å and 4 Au at 2.92 Å [cuboctahedron]", "Au1": "8 Au (4 at 2.82 and 4 at 2.97 Å) and 4 Pt at 2.92 Å [cuboctahedron]", "Au2": "4 Fe at 2.75 Å and 8 Au (4 at 2.82 and 4 at 2.97 Å) [cuboctahedron]"}, "lowest_mixture_of_other_formulas": [{"formula": "FePt", "space_group": "P4/mmm", "share_of_atoms": 0.5, "formation_energy_eV_per_atom": -0.341, "structure_is_from": "the Materials Project"}, {"formula": "Au", "share_of_atoms": 0.5}], "energy_above_that_mixture_meV_per_atom": 87}, "structure": {"cell": {"a": 2.817, "c": 7.94}, "sites": [["Fe", "1a", 0, 0, 0], ["Pt", "1b", 0.5, 0.5, 0.2145], ["Au", "1a", 0, 0, 0.4826], ["Au", "1b", 0.5, 0.5, 0.7606]], "relaxed_in": "r²SCAN", "before_relaxation": {"source": "a calculated one from the Alexandria database", "space_group": "P4mm", "cell": {"a": 2.86, "c": 7.872}, "sites": [["Fe", "1a", 0, 0, 0], ["Pt", "1b", 0.5, 0.5, 0.212], ["Au", "1a", 0, 0, 0.4814], ["Au", "1b", 0.5, 0.5, 0.7606]]}}, "repeats": [{"of": "relaxation and ground state", "report": ["VASP relaxed FePtAu₂ again in r²SCAN, from our DFT code's structure but with its own starting spins, with VASP's own PAW files and energies of the elements. Our DFT code's values are in brackets.", "It has space group P4mm, with a = 2.818 Å (2.817 Å), c = 7.937 Å (7.940 Å), and no atom shifted by more than 0.002 Å within the cell.", "Formation energy: −0.082 eV per atom (−0.084).", "Volume: 15.76 Å³ per atom (15.75).", "Gap: 0.00 eV (0.00).", "Net moment: 3.58 μB per formula unit (3.56).", "Largest site moment: 3.31 μB (3.30).", "Magnetism: ferromagnetic, with a net moment of 3.58 μB per formula unit (μ₀M = 0.662 T). The moments within atomic spheres, whose radii are about 0.4 of each atom's shortest bond and so grow with it, are Fe 3.31, Pt 0.32, Au2 0.04 μB.", "This is the lowest state found from 12 collinear starts. On the structure relaxed from parallel spins, rougher runs with fewer k-points give the states these energies in meV per Fe, by the share of Fe–Fe pairs that are opposed: parallel, 0; none at 2.82 Å and half at 7.92 Å, +4.2; none at 2.82 Å and all at 7.92 Å, +16.9; 1/4 at 2.82 Å and none at 7.92 Å, +56; all at 2.82 Å and all at 7.92 Å, +109. With each relaxed and with the full k-points, the best other state of short period (none at 2.82 Å and all at 7.92 Å) lies 18.4 meV per Fe higher. An order that turns over less often, as with two layers up and two down, or unevenly, as with one spin in four, lies closer to parallel spins, at +6.9 meV per Fe with the full k-points, but isn't counted as the best other state. The list leaves out further states, from +101 up."], "run_times": {"this_calculation": ["The learned potential PET-OMat, finite-difference Hessian to precondition DFT's relaxation, 5 runs: from 7 s to 10 s (both of those: 8 atoms) on 4 vCPUs (AMD EPYC), summing to 43 s."]}}], "run_times": {"relaxation_and_ground_state": ["The learned potential PET-OMat, first guess at the structure, which DFT may not use (4 atoms): 7 s on 4 vCPUs (AMD EPYC).", "Our DFT code, r²SCAN single point, 14 runs: from 8 s (4 atoms, 128 k-points, spin-polarised) to 39 s (8 atoms, 800 k-points, spin-polarised) on 4 vCPUs (AMD EPYC), summing to 5.1 min.", "Our DFT code, r²SCAN single point, 5 runs (16 atoms, spin-polarised): from 19 s (196 k-points, light settings) to 83 s (256 k-points, light settings) on 16 vCPUs (AMD EPYC), summing to 3.5 min.", "Our DFT code, r²SCAN relaxation (4 atoms, 588 k-points, spin-polarised, 6 steps): 22 s on 4 vCPUs (AMD EPYC).", "Our DFT code, r²SCAN relaxation, 5 runs (spin-polarised): from 13 s (8 atoms, 400 k-points, 6 steps) to 84 s (16 atoms, 1,156 k-points, 5 steps) on 16 vCPUs (AMD EPYC), summing to 3.1 min.", "Our DFT code, r²SCAN single point (8 atoms, 384 k-points, spin-polarised, light settings): 72 s on 4 vCPUs (AMD EPYC).", "Our DFT code, r²SCAN single point with band energies (4 atoms, 4,624 k-points, bands at 313 k-points, spin-polarised): 24 s on 16 vCPUs (AMD EPYC).", "Our DFT code, r²SCAN single point with density of states (4 atoms, 2,000 k-points, spin-polarised): 42 s on 4 vCPUs (AMD EPYC).", "Our DFT code, r²SCAN+SOC single point with density of states (4 atoms, 2,000 k-points): 27 s on 16 vCPUs (AMD EPYC).", "Together these used 2.5 vCPU-hours."]}}